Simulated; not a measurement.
{"formula": "Sr2ZnRhO6", "space_group": "R-3", "property": "relaxed structure and formation energy", "method": {"name": "r²SCAN", "program": "dft", "known_error": "On oxides and halides in our tests, it missed measured formation enthalpies by 0.07 eV per atom and volumes by 1% on average. Its competing phases and elements may have used any of our builds. Put on one zero, their energies agreed within 0.13 meV per atom in nine of ten, but about one magnetic run in fifty ended in another state."}, "notes": ["A learned potential took the relaxation's first steps, and DFT finished it. No distortion of lower symmetry was looked for, except any that an order of spins or orbitals brings, so the crystal may be unstable against one.", "The hull is built from a list of measured and predicted phases of these elements, in the same method. Most of those were relaxed by a learned potential and then loosely by DFT, which in a few left the potential's cell as it was.", "In our tests the cohesive energies of 22 transition metals missed by 0.4 eV per atom on average, and a compound carries its elements' errors in proportion.", "The formation energy is relative to fcc Sr (ferromagnetic in r²SCAN, unlike the real metal; the moments lower that metal by about 8 meV per Sr atom), hcp Zn, fcc Rh and O₂ molecules.", "Our list of phases has no other structure of this formula, so none was compared.", "Its gap is called direct or indirect in the zone of the magnetic cell, which is twice as large as the crystal's primitive cell and folds its bands.", "The calculation leaves out spin–orbit coupling, which is strong on Rh, and can change or remove the moments, and with them the order and any gap.", "r²SCAN can choose the wrong magnetic order, or give one to a crystal that really has none."], "caution": "Some of these results are doubtful; see the notes after them.", "values": {"formation_energy_eV_per_atom": -1.9, "energy_above_hull_meV_per_atom": 0, "cohesive_energy_eV_per_atom": 4.65, "band_gap_eV": 0.46, "gap_is_direct": true, "least_direct_gap_eV": 0.46, "density_g_per_cm3": 5.96, "volume_Å3_per_atom": 12.24, "magnetic_order": "antiferromagnetic", "kind_of_order_is_decided_in_this_method": true, "net_moment_μB_per_formula_unit": 0.0, "dimensions_of_bonding": 3, "is_polar": false, "nearest_neighbours_Å": {"Rh–O": 1.93, "Zn–O": 2.05, "Sr–O": 2.53}, "neighbours": {"Sr": "12 O at 2.53 to 3.08 Å [SrO₁₂ cuboctahedron]", "Zn": "6 O at 2.05 Å [ZnO₆ octahedron]", "Rh": "6 O at 1.93 Å [RhO₆ octahedron]", "O": "1 Rh at 1.93 Å, 1 Zn at 2.05 Å (Rh–O–Zn 164°) and 4 Sr at 2.53 to 3.08 Å"}, "shortest_distances_of_other_pairs_Å": {"Sr–Zn": 3.37, "Sr–Rh": 3.37, "Sr–Sr": 3.94, "Zn–Rh": 3.94}, "lowest_mixture_of_other_formulas": [{"formula": "SrRhO3", "space_group": "Cmcm", "share_of_atoms": 0.5, "formation_energy_eV_per_atom": -1.853, "structure_is_by_analogy": true}, {"formula": "SrO2", "space_group": "C2/c", "share_of_atoms": 0.3, "formation_energy_eV_per_atom": -2.097, "structure_is_from": "OQMD"}, {"formula": "ZnO", "space_group": "P6_3mc", "share_of_atoms": 0.2, "formation_energy_eV_per_atom": -1.636, "structure_is_from": "the Materials Project"}], "energy_above_that_mixture_meV_per_atom": -17}, "structure": {"cell": {"a": 5.607, "c": 13.483}, "sites": [["Sr", "6c", 0, 0, 0.2499], ["Zn", "3a", 0, 0, 0], ["Rh", "3b", 0, 0, 0.5], ["O", "18f", 0.0125, 0.4579, 0.2482]], "relaxed_in": "r²SCAN", "before_relaxation": {"source": "a calculated one from the Alexandria database", "space_group": "R-3", "cell": {"a": 5.705, "c": 13.615}, "sites": [["Sr", "6c", 0, 0, 0.2504], ["Zn", "3a", 0, 0, 0], ["Rh", "3b", 0, 0, 0.5], ["O", "18f", 0.0129, 0.4485, 0.2488]]}}, "notes_on_the_results": {"notes": ["Through its 12 O, Sr shares faces with 6 Sr, 4 Zn and 4 Rh, and corners with 12 Sr. Through its 6 O, Zn shares faces with 8 Sr, and corners with 6 Rh. Through its 6 O, Rh shares faces with 8 Sr, and corners with 6 Zn.", "The SrO₂ in the mixture lies 9 meV per atom below a measured form, which is in space group I4/mmm (COD 1010114).", "Without a U, the gap in r²SCAN of a compound with moments on an open d shell can be several times too narrow."]}, "run_times": {"relaxation_and_ground_state": ["The learned potential PET-MAD, first guess at the structure, which DFT may not use (10 atoms): 12 s on 4 vCPUs (AMD EPYC).", "r²SCAN single point, 5 runs (10 atoms): from 6 s (162 k-points, light settings) to 16 s (7×7×7 k-mesh, spin-polarised) on 4 vCPUs (AMD EPYC), summing to 51 s.", "r²SCAN single point, 6 runs (spin-polarised): from 6 s (20 atoms, 81 k-points, light settings) to 16 s (20 atoms, 150 k-points) on 16 vCPUs (AMD EPYC), summing to 56 s.", "r²SCAN relaxation (10 atoms, 162 k-points, spin-polarised, 5 steps): 8 s on 16 vCPUs (AMD EPYC).", "r²SCAN single point with band energies, 2 runs (20 atoms, 150 k-points, spin-polarised): 21 s (bands at 33 k-points) and 48 s (bands at 275 k-points) on 16 vCPUs (AMD EPYC).", "Together these used 40 vCPU-minutes."]}}